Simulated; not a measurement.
{"formula": "TiV2Se6", "space_group": "C2/m", "property": "electric field gradients and quadrupole couplings", "method": {"name": "r²SCAN+rVV10", "program": "dft", "known_error": "In our tests on 74 crystals, none a known magnet or with a U, 83 quadrupole couplings lay typically 10% from the measured ones, but small ones can be far off, and in four salts with nearly degenerate d orbitals Fe's Mössbauer splittings were mostly 1.6 to 3 times too large."}, "notes": ["The gradients are for atoms at rest. Vzz is the tensor's principal value of largest size. A coupling is the size of eQVzz/h, for the isotope's tabulated quadrupole moment Q (Stone, IAEA, INDC(NDS)-0833, 2021). A site's number counts its element's sites in the structure's order.", "The gradients are those of the magnetic state, whose order, uneven filling of the orbitals or slight distortion can give a site a gradient or an asymmetry that the structure's symmetry forbids. Where it makes a site's atoms differ, the largest is given. An NQR line leaves out the hyperfine field of that order, which would split it.", "The remaining notes are on the crystal's structure and ground state.", "Without a U, r²SCAN+rVV10 can turn an insulating sulfide or selenide with moments into a metal, as r²SCAN did GaV₄S₈ in our tests, though most such metals had no gap in HSE06 either.", "r²SCAN+rVV10 can give a metal moments that are too large, or that the real one lacks, and can choose the wrong order."], "caution": "Some of these results are doubtful; see the notes after them.", "values": {"sites": {"Ti": {"Vzz_1e21_V_per_m2": -3.06, "asymmetry": 0.57, "isotope": "49Ti", "quadrupole_coupling_size_MHz": 18.3, "highest_NQR_line_MHz": 3.78}, "V": {"Vzz_1e21_V_per_m2": -3.64, "asymmetry": 0.27, "Vzz_axis": "at 39° to its shortest bond (to Se)", "isotope": "51V", "quadrupole_coupling_size_MHz": 4.57, "highest_NQR_line_MHz": 0.972}, "Se1": {"Vzz_1e21_V_per_m2": -8.07, "asymmetry": 0.45}, "Se2": {"Vzz_1e21_V_per_m2": -10.3, "asymmetry": 0.02}, "Se3": {"Vzz_1e21_V_per_m2": -9.02, "asymmetry": 0.61}}}, "structure": {"cell": {"a": 16.113, "b": 3.425, "c": 7.45, "beta": 109.75}, "sites": [["Ti", "2a", 0, 0, 0], ["V", "4i", 0.3269, 0, 0.6583], ["Se", "4i", 0.167, 0, 0.0923], ["Se", "4i", 0.1664, 0, 0.5814], ["Se", "4i", 0.4959, 0, 0.7489]], "relaxed_in": "r²SCAN+rVV10", "starting_structure": "a calculated one from the Alexandria database"}, "ground_state": {"method": "r²SCAN+rVV10", "program": "dft", "energy_above_hull_meV_per_atom": 15, "magnetic_order": "ferromagnetic", "kind_of_order_is_decided_in_this_method": false}, "notes_on_the_results": {"notes": ["By Löwdin's projections, V's d orbitals hold 3.76 electrons, and dxy + dx²−y² − (dxz + dyz)/2 − dz² is −0.10, with z along the axis of Vzz. These counts move charge from anions to cations, so they compare only between sites with like neighbours, and to about 0.03 electron. A positive imbalance makes Vzz more positive, but uneven p orbitals, which aren't counted, often outweigh it.", "At Ti, Se1, Se2 and Se3, a coarser mesh of k-points may change the gradient by up to a quarter, or by 0.04 × 10²¹ V/m² where it is small.", "The remaining notes are on the crystal's structure and ground state.", "The magnetic order is undecided, since the lowest states are too close to rank with confidence."]}, "run_times": {"this_property": ["r²SCAN+rVV10 single point with electric field gradients, 2 runs (9 atoms, spin-polarised): 89 s (1,120 k-points) and 2.5 min (2,112 k-points) on 16 vCPUs (AMD EPYC).", "r²SCAN+rVV10 single point (9 atoms, 450 k-points, spin-polarised): 44 s on 16 vCPUs (AMD EPYC).", "Together these used 75 vCPU-minutes."]}}